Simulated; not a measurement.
{"material": "amorphous Zr₀.₆Sc₀.₄O₁.₈ on InAs", "family": "amorphous insulators on silicon, germanium and other cubic channels", "design": {"channel": "InAs", "host": "Zr", "guest": "Sc", "share": 0.4, "nitrogen": 0}, "what": "one periodic stack of amorphous Zr₀.₆Sc₀.₄O₁.₈ and InAs(001), with two interfaces", "formula": "In48Sc22Zr33As40O111", "method": "A stack is periodic, with two abrupt interfaces on InAs(001), and has no native oxide, interlayer, hydrogen or fixed charge. Both of the channel's faces end in In. The insulator has just enough extra anions to take the electrons of the faces' cut bonds. The insulator was melted and quenched between the faces by the learned potential PET-MAD, with every mass set to 25 u, under restraints that keep the channel whole, its back bonds free of anions, the anions apart and the film unpolarised. Then r²SCAN relaxed it for up to about eight steps at one k-point, with the channel's inner planes held, and lined up the two sides by the potentials at their atoms. The insulator's edges are medians over 6 cells of the glass alone, which PET-MAD quenched and r²SCAN relaxed. They are from PBE0 with 1/ε∞ of exact exchange, in one snapshot of PET-MAD's zero-point and 300 K vibrations. The channel's edges are HSE06's at r²SCAN's lattice, with the valence edge raised as spin–orbit coupling raises r²SCAN's. The code is our DFT code, but for the channel's lattice and spin–orbit shift and the glass's ε∞, which are VASP's.", "check_against_measurements": {"summary": "This method failed its check, against internal photoemission from one group on 12 channels and photoemission from seven groups on silicon. Between channels, a change in the insulator's conduction edge over the channel's valence edge was 0.68 eV off (root mean square), where 0.5 was allowed and predicting no change gives 0.70. A change of insulator was 0.69 eV off for electrons, against 0.64, and 0.87 for holes, against 0.92. Without silica, both were about twice as far off as predicting no change. Against internal photoemission, the conduction edges of insulators other than silica lay 0.5 eV too low on silicon, on average, and 0.5 eV too high on germanium. Barriers for holes were 0.7 eV too high on average, and Al₂O₃'s and HfO₂'s on silicon 0.9 to 2.3 eV too high. Nine of the alloy channels weren't compared, SiGe among them. The channel's gap, which the barrier for electrons subtracts, is unchecked, as are the density, the permittivity and the bonds.", "properties": {}}, "caveats": ["The potential feels no long-range field, and it sets where the ions near the interface end up, and so the interface's dipole. Melting eight pairs again in r²SCAN moved their mean barriers by up to 0.7 eV, and the standard errors leave that out.", "A stack has a gap if r²SCAN gives it over 0.3 eV at its one k-point. The others are averaged in, and the mean is unsound if they are the majority.", "By our own rule, a cell is partly crystallised if its cations' strongest Bragg peak is over half a perfect crystal's. Glassy ones have 0.15 to 0.4 of it, and some lie between.", "The hybrid's gaps of these glasses can miss those of real films by about 2 eV either way. Silica's is 9.9 eV against a measured 8.9 (Afanas'ev and Stesmans, 2000)."], "this_stack": {"electron_barrier_ev": 3.32, "hole_barrier_ev": 2.137, "r2scan_gap_at_one_k_point_ev": 1.235}, "mean_of_all_stacks": {"electron_barrier_ev": 3.135, "hole_barrier_ev": 2.322, "percent_with_a_gap": 100.0}, "partly_crystallised": false, "strongest_bragg_peak_of_the_cations": 0.371, "mean_atom_of_the_channel_faces": {"bonds_to_insulator_anions": 2.188, "bonds_to_insulator_cations": 0.125, "bonds_along_the_face": 0.0, "share_with_under_four_bonds": 0.0}, "largest_force_left_ev_angstrom": 0.063, "quench_ps": 13.8, "structure_from_learned_potential": {"lattice_angstrom": [[12.219, 0.0, 0.0], [0.0, 12.219, 0.0], [0.0, 0.0, 32.583]], "sites_fractional": [["In", 0.0165, 0.0255, 0.4566], ["In", 0.2395, 0.2315, 0.4576], ["In", 0.965, 0.4783, 0.4777], ["In", 0.2592, 0.7635, 0.4734], ["In", 0.4595, 0.9803, 0.4714], ["In", 0.7467, 0.258, 0.483], ["In", 0.5173, 0.5283, 0.4697], ["In", 0.7379, 0.7621, 0.4574], ["As", 0.1125, 0.3808, 0.4256], ["As", 0.3766, 0.1174, 0.416], ["As", 0.1249, 0.8674, 0.4223], ["As", 0.3673, 0.6263, 0.4249], ["As", 0.6265, 0.3756, 0.4279], ["As", 0.863, 0.14, 0.4225], ["As", 0.6047, 0.8894, 0.4192], ["As", 0.875, 0.6217, 0.4251], ["In", 0.9974, 0.252, 0.3749], ["In", 0.2463, 0.9945, 0.3729], ["In", 0.9985, 0.7447, 0.3752], ["In", 0.2449, 0.4982, 0.3765], ["In", 0.505, 0.2533, 0.3755], ["In", 0.749, 0.0046, 0.3753], ["In", 0.4943, 0.7479, 0.3748], ["In", 0.7484, 0.4967, 0.3764], ["As", 0.125, 0.125, 0.3281], ["As", 0.375, 0.375, 0.3281], ["As", 0.125, 0.625, 0.3281], ["As", 0.375, 0.875, 0.3281], ["As", 0.625, 0.125, 0.3281], ["As", 0.875, 0.375, 0.3281], ["As", 0.625, 0.625, 0.3281], ["As", 0.875, 0.875, 0.3281], ["In", 0.0, 0.0, 0.2813], ["In", 0.25, 0.25, 0.2813], ["In", 0.0, 0.5, 0.2813], ["In", 0.25, 0.75, 0.2813], ["In", 0.5, 0.0, 0.2813], ["In", 0.75, 0.25, 0.2813], ["In", 0.5, 0.5, 0.2813], ["In", 0.75, 0.75, 0.2813], ["As", 0.125, 0.375, 0.2344], ["As", 0.375, 0.125, 0.2344], ["As", 0.125, 0.875, 0.2344], ["As", 0.375, 0.625, 0.2344], ["As", 0.625, 0.375, 0.2344], ["As", 0.875, 0.125, 0.2344], ["As", 0.625, 0.875, 0.2344], ["As", 0.875, 0.625, 0.2344], ["In", 0.0, 0.25, 0.1875], ["In", 0.25, 0.0, 0.1875], ["In", 0.0, 0.75, 0.1875], ["In", 0.25, 0.5, 0.1875], ["In", 0.5, 0.25, 0.1875], ["In", 0.75, 0.0, 0.1875], ["In", 0.5, 0.75, 0.1875], ["In", 0.75, 0.5, 0.1875], ["As", 0.125, 0.125, 0.1406], ["As", 0.375, 0.375, 0.1406], ["As", 0.125, 0.625, 0.1406], ["As", 0.375, 0.875, 0.1406], ["As", 0.625, 0.125, 0.1406], ["As", 0.875, 0.375, 0.1406], ["As", 0.625, 0.625, 0.1406], ["As", 0.875, 0.875, 0.1406], ["In", 0.0052, 0.9993, 0.0888], ["In", 0.2574, 0.2486, 0.0907], ["In", 0.0097, 0.4944, 0.0935], ["In", 0.2456, 0.7554, 0.0925], ["In", 0.5001, 0.0014, 0.0917], ["In", 0.7626, 0.2399, 0.094], ["In", 0.5022, 0.4961, 0.0939], ["In", 0.7511, 0.7497, 0.0955], ["As", 0.144, 0.387, 0.0422], ["As", 0.389, 0.1344, 0.0402], ["As", 0.1277, 0.8725, 0.0373], ["As", 0.379, 0.6271, 0.0484], ["As", 0.6404, 0.371, 0.0487], ["As", 0.8908, 0.1369, 0.0387], ["As", 0.64, 0.8796, 0.0481], ["As", 0.8797, 0.6247, 0.0507], ["In", 0.0146, 0.2802, 0.9918], ["In", 0.2812, 0.9904, 0.9944], ["In", 0.9751, 0.7451, 0.995], ["In", 0.2411, 0.544, 0.994], ["In", 0.5674, 0.2252, 0.9976], ["In", 0.7607, 0.0006, 0.9963], ["In", 0.5024, 0.7604, 0.0068], ["In", 0.7814, 0.4813, 0.0048], ["O", 0.007, 0.1976, 0.6698], ["O", 0.6036, 0.3734, 0.8474], ["O", 0.4375, 0.9238, 0.6018], ["O", 0.0691, 0.3728, 0.7209], ["O", 0.7444, 0.5611, 0.5563], ["O", 0.6707, 0.1249, 0.7618], ["O", 0.4464, 0.2016, 0.8788], ["O", 0.2794, 0.7696, 0.7041], ["O", 0.5162, 0.8319, 0.7507], ["O", 0.7892, 0.8758, 0.4985], ["O", 0.972, 0.0345, 0.5188], ["Sc", 0.9091, 0.8728, 0.9162], ["Sc", 0.2447, 0.33, 0.789], ["O", 0.2125, 0.1144, 0.8632], ["O", 0.5385, 0.3536, 0.6893], ["Sc", 0.6441, 0.2464, 0.8092], ["Zr", 0.9624, 0.3042, 0.7653], ["Sc", 0.5408, 0.5481, 0.6768], ["Zr", 0.5557, 0.004, 0.7383], ["Zr", 0.6958, 0.2373, 0.7073], ["Zr", 0.1136, 0.1015, 0.5462], ["O", 0.8205, 0.0158, 0.8219], ["Sc", 0.0578, 0.0447, 0.7097], ["O", 0.9175, 0.415, 0.9718], ["O", 0.4606, 0.0827, 0.5196], ["Zr", 0.3885, 0.5427, 0.5855], ["O", 0.042, 0.7092, 0.7093], ["Sc", 0.7041, 0.9399, 0.8636], ["O", 0.2009, 0.7286, 0.5332], ["Zr", 0.431, 0.8801, 0.9182], ["Sc", 0.4656, 0.3169, 0.6354], ["O", 0.9089, 0.6814, 0.9379], ["O", 0.2408, 0.6096, 0.6165], ["Zr", 0.6807, 0.775, 0.7635], ["O", 0.8048, 0.3094, 0.8846], ["O", 0.2334, 0.1783, 0.5824], ["Zr", 0.8432, 0.1515, 0.8651], ["O", 0.0308, 0.4085, 0.8847], ["Sc", 0.8713, 0.1163, 0.6437], ["O", 0.1159, 0.9376, 0.8249], ["O", 0.7022, 0.5113, 0.6686], ["Zr", 0.1636, 0.2078, 0.6388], ["O", 0.1783, 0.5554, 0.6953], ["O", 0.5736, 0.1202, 0.6912], ["O", 0.1545, 0.6232, 0.8637], ["O", 0.2496, 0.5022, 0.551], ["O", 0.8692, 0.3622, 0.5082], ["O", 0.6366, 0.6385, 0.7336], ["O", 0.9508, 0.4617, 0.7875], ["O", 0.609, 0.2749, 0.5273], ["Zr", 0.0628, 0.5567, 0.7449], ["O", 0.0315, 0.0738, 0.6024], ["O", 0.3617, 0.8705, 0.505], ["Zr", 0.4706, 0.6139, 0.9045], ["O", 0.7102, 0.5289, 0.951], ["O", 0.0966, 0.6068, 0.963], ["O", 0.8351, 0.7303, 0.7462], ["Sc", 0.7682, 0.867, 0.6226], ["Zr", 0.83, 0.0441, 0.7618], ["O", 0.3889, 0.4494, 0.7999], ["O", 0.0789, 0.883, 0.6722], ["O", 0.7809, 0.8079, 0.8858], ["O", 0.6311, 0.8389, 0.8182], ["O", 0.0588, 0.7224, 0.6108], ["Zr", 0.9597, 0.3576, 0.5665], ["O", 0.4721, 0.0173, 0.7904], ["O", 0.1864, 0.4861, 0.7798], ["O", 0.424, 0.5334, 0.7231], ["O", 0.6166, 0.2837, 0.9383], ["O", 0.9938, 0.1276, 0.7603], ["O", 0.4859, 0.7028, 0.673], ["Sc", 0.2948, 0.4405, 0.6901], ["O", 0.6295, 0.0848, 0.9694], ["Zr", 0.1675, 0.7059, 0.6635], ["Sc", 0.7556, 0.6548, 0.9081], ["O", 0.8632, 0.2333, 0.5827], ["Zr", 0.9607, 0.3799, 0.6721], ["Sc", 0.4149, 0.7067, 0.7289], ["O", 0.8755, 0.8846, 0.9753], ["O", 0.6568, 0.7875, 0.5819], ["O", 0.2939, 0.299, 0.6534], ["O", 0.0756, 0.8462, 0.9116], ["O", 0.3119, 0.6125, 0.9419], ["O", 0.1277, 0.6856, 0.7822], ["Zr", 0.4321, 0.3805, 0.8573], ["Zr", 0.3134, 0.8529, 0.5697], ["O", 0.1074, 0.2435, 0.941], ["O", 0.6223, 0.6626, 0.4861], ["O", 0.1549, 0.1019, 0.4841], ["O", 0.488, 0.5404, 0.5326], ["Sc", 0.2657, 0.9315, 0.6881], ["O", 0.192, 0.0747, 0.6724], ["O", 0.6249, 0.5852, 0.8821], ["O", 0.7457, 0.0349, 0.597], ["Sc", 0.9684, 0.5191, 0.9286], ["O", 0.7487, 0.1245, 0.5238], ["Zr", 0.131, 0.6174, 0.5684], ["Zr", 0.0511, 0.9036, 0.6097], ["Zr", 0.5188, 0.0271, 0.6415], ["O", 0.8438, 0.5289, 0.8828], ["O", 0.3607, 0.9541, 0.8513], ["O", 0.6237, 0.3539, 0.6013], ["Sc", 0.7888, 0.6086, 0.7042], ["O", 0.7126, 0.9247, 0.7392], ["Sc", 0.5777, 0.1372, 0.9082], ["Zr", 0.7181, 0.4795, 0.6091], ["O", 0.6189, 0.9045, 0.6502], ["O", 0.4906, 0.444, 0.9116], ["O", 0.3948, 0.3579, 0.5792], ["O", 0.3695, 0.5546, 0.8616], ["O", 0.893, 0.9483, 0.6566], ["Sc", 0.1138, 0.1036, 0.8097], ["O", 0.9024, 0.8767, 0.5809], ["O", 0.4717, 0.7643, 0.8692], ["O", 0.2379, 0.8439, 0.6268], ["Zr", 0.6175, 0.6521, 0.5488], ["O", 0.8189, 0.1119, 0.7048], ["Sc", 0.9017, 0.4122, 0.8474], ["Zr", 0.4565, 0.847, 0.8172], ["O", 0.2992, 0.0011, 0.9311], ["Zr", 0.4607, 0.2281, 0.5416], ["Zr", 0.1261, 0.2647, 0.8822], ["O", 0.2853, 0.8064, 0.8994], ["Sc", 0.2345, 0.3395, 0.5562], ["O", 0.8273, 0.0189, 0.9035], ["O", 0.7365, 0.2181, 0.6453], ["O", 0.6693, 0.1329, 0.8576], ["O", 0.4247, 0.9785, 0.6904], ["O", 0.8504, 0.3229, 0.7132], ["O", 0.3252, 0.2859, 0.5086], ["O", 0.1753, 0.961, 0.7409], ["O", 0.8801, 0.4367, 0.6171], ["Zr", 0.2605, 0.5976, 0.816], ["O", 0.1673, 0.9449, 0.5614], ["O", 0.2602, 0.157, 0.7878], ["Zr", 0.3711, 0.1197, 0.8311], ["O", 0.5183, 0.1659, 0.6016], ["O", 0.4085, 0.8832, 0.9817], ["O", 0.5717, 0.5885, 0.608], ["O", 0.8078, 0.7394, 0.6635], ["O", 0.0887, 0.282, 0.8073], ["Zr", 0.8273, 0.9827, 0.539], ["Sc", 0.101, 0.8483, 0.7756], ["O", 0.9547, 0.9255, 0.7456], ["Zr", 0.1748, 0.699, 0.9147], ["O", 0.4686, 0.254, 0.8006], ["O", 0.6416, 0.3371, 0.7568], ["O", 0.5609, 0.9694, 0.8967], ["O", 0.411, 0.4804, 0.6436], ["O", 0.5241, 0.738, 0.9441], ["Zr", 0.6994, 0.2005, 0.5818], ["Sc", 0.5247, 0.7775, 0.622], ["O", 0.2701, 0.3272, 0.8538], ["O", 0.4151, 0.7162, 0.5776], ["O", 0.0063, 0.1572, 0.862], ["O", 0.8361, 0.2532, 0.8062], ["Sc", 0.2009, 0.9496, 0.8834], ["O", 0.0837, 0.2747, 0.5377], ["O", 0.934, 0.5282, 0.6995], ["Zr", 0.4776, 0.3805, 0.7529], ["O", 0.3607, 0.7227, 0.7919], ["Zr", 0.9229, 0.8187, 0.6989], ["Zr", 0.6663, 0.4163, 0.9044], ["O", 0.3291, 0.3321, 0.7338], ["O", 0.0193, 0.5143, 0.5393], ["O", 0.0783, 0.3518, 0.6166]]}, "structure_after_r2scan": {"lattice_angstrom": [[12.219, 0.0, 0.0], [0.0, 12.219, 0.0], [0.0, 0.0, 32.583]], "sites_fractional": [["In", 0.0115, 0.0227, 0.4584], ["In", 0.2357, 0.2244, 0.4587], ["In", 0.9604, 0.4713, 0.481], ["In", 0.2523, 0.7598, 0.476], ["In", 0.4565, 0.9722, 0.4743], ["In", 0.7414, 0.2517, 0.4868], ["In", 0.51, 0.5235, 0.4714], ["In", 0.7324, 0.7536, 0.4591], ["As", 0.1102, 0.3778, 0.4275], ["As", 0.3765, 0.112, 0.4179], ["As", 0.1217, 0.8657, 0.4235], ["As", 0.3632, 0.6256, 0.426], ["As", 0.6235, 0.3719, 0.4299], ["As", 0.8596, 0.139, 0.424], ["As", 0.6034, 0.8857, 0.4206], ["As", 0.8741, 0.6168, 0.4269], ["In", 0.9954, 0.25, 0.3759], ["In", 0.2445, 0.9925, 0.3739], ["In", 0.9959, 0.7424, 0.3761], ["In", 0.2426, 0.4957, 0.3774], ["In", 0.5029, 0.2513, 0.3767], ["In", 0.7476, 0.0027, 0.3763], ["In", 0.4923, 0.746, 0.3756], ["In", 0.7455, 0.494, 0.3777], ["As", 0.125, 0.125, 0.3281], ["As", 0.375, 0.375, 0.3281], ["As", 0.125, 0.625, 0.3281], ["As", 0.375, 0.875, 0.3281], ["As", 0.625, 0.125, 0.3281], ["As", 0.875, 0.375, 0.3281], ["As", 0.625, 0.625, 0.3281], ["As", 0.875, 0.875, 0.3281], ["In", 0.0, 0.0, 0.2813], ["In", 0.25, 0.25, 0.2813], ["In", 0.0, 0.5, 0.2813], ["In", 0.25, 0.75, 0.2813], ["In", 0.5, 0.0, 0.2813], ["In", 0.75, 0.25, 0.2813], ["In", 0.5, 0.5, 0.2813], ["In", 0.75, 0.75, 0.2813], ["As", 0.125, 0.375, 0.2344], ["As", 0.375, 0.125, 0.2344], ["As", 0.125, 0.875, 0.2344], ["As", 0.375, 0.625, 0.2344], ["As", 0.625, 0.375, 0.2344], ["As", 0.875, 0.125, 0.2344], ["As", 0.625, 0.875, 0.2344], ["As", 0.875, 0.625, 0.2344], ["In", 0.0, 0.25, 0.1875], ["In", 0.25, 0.0, 0.1875], ["In", 0.0, 0.75, 0.1875], ["In", 0.25, 0.5, 0.1875], ["In", 0.5, 0.25, 0.1875], ["In", 0.75, 0.0, 0.1875], ["In", 0.5, 0.75, 0.1875], ["In", 0.75, 0.5, 0.1875], ["As", 0.125, 0.125, 0.1406], ["As", 0.375, 0.375, 0.1406], ["As", 0.125, 0.625, 0.1406], ["As", 0.375, 0.875, 0.1406], ["As", 0.625, 0.125, 0.1406], ["As", 0.875, 0.375, 0.1406], ["As", 0.625, 0.625, 0.1406], ["As", 0.875, 0.875, 0.1406], ["In", 0.0031, 0.998, 0.0878], ["In", 0.2569, 0.2477, 0.0914], ["In", 0.0083, 0.4947, 0.0936], ["In", 0.2464, 0.7546, 0.0922], ["In", 0.5036, 0.998, 0.0902], ["In", 0.7622, 0.2389, 0.0931], ["In", 0.5014, 0.4965, 0.0943], ["In", 0.7471, 0.7541, 0.0944], ["As", 0.141, 0.384, 0.0437], ["As", 0.3848, 0.1316, 0.0412], ["As", 0.1239, 0.8673, 0.038], ["As", 0.3773, 0.6239, 0.0491], ["As", 0.6354, 0.369, 0.0498], ["As", 0.8855, 0.1321, 0.0368], ["As", 0.6468, 0.8858, 0.0444], ["As", 0.8754, 0.6226, 0.0521], ["In", 0.0094, 0.2772, 0.9936], ["In", 0.2762, 0.9854, 0.9962], ["In", 0.9739, 0.7345, 0.9953], ["In", 0.2349, 0.5383, 0.9963], ["In", 0.5586, 0.2221, 0.9999], ["In", 0.7665, 0.0059, 0.9832], ["In", 0.5029, 0.7598, 0.0093], ["In", 0.7779, 0.4782, 0.0064], ["O", 0.996, 0.1852, 0.6737], ["O", 0.5935, 0.3638, 0.8504], ["O", 0.4274, 0.9152, 0.6052], ["O", 0.0568, 0.3623, 0.7244], ["O", 0.7337, 0.5491, 0.5584], ["O", 0.6631, 0.1133, 0.766], ["O", 0.4348, 0.1939, 0.8811], ["O", 0.2678, 0.7602, 0.7069], ["O", 0.5059, 0.8208, 0.7537], ["O", 0.7776, 0.8639, 0.5024], ["O", 0.9644, 0.0236, 0.5203], ["Sc", 0.9039, 0.8573, 0.9177], ["Sc", 0.2324, 0.3198, 0.7914], ["O", 0.202, 0.1047, 0.8658], ["O", 0.5245, 0.3438, 0.6921], ["Sc", 0.6333, 0.2369, 0.812], ["Zr", 0.951, 0.2933, 0.7683], ["Sc", 0.529, 0.5375, 0.6791], ["Zr", 0.5463, 0.9921, 0.7412], ["Zr", 0.6873, 0.2242, 0.7107], ["Zr", 0.1038, 0.0935, 0.5489], ["O", 0.8136, 0.0068, 0.8278], ["Sc", 0.0462, 0.0348, 0.7124], ["O", 0.9142, 0.4131, 0.9741], ["O", 0.4623, 0.0742, 0.5224], ["Zr", 0.379, 0.5346, 0.588], ["O", 0.0314, 0.6989, 0.7125], ["Sc", 0.6904, 0.9325, 0.8653], ["O", 0.1935, 0.7214, 0.5355], ["Zr", 0.4225, 0.8726, 0.9208], ["Sc", 0.4543, 0.3057, 0.638], ["O", 0.9024, 0.6769, 0.9374], ["O", 0.2313, 0.6003, 0.6192], ["Zr", 0.6698, 0.7623, 0.7666], ["O", 0.7934, 0.3003, 0.8898], ["O", 0.2238, 0.1694, 0.5848], ["Zr", 0.832, 0.1445, 0.8705], ["O", 0.0179, 0.3973, 0.8871], ["Sc", 0.8618, 0.1038, 0.647], ["O", 0.1057, 0.9268, 0.8274], ["O", 0.6898, 0.5011, 0.6712], ["Zr", 0.151, 0.1972, 0.641], ["O", 0.1665, 0.5451, 0.6979], ["O", 0.5656, 0.1084, 0.6948], ["O", 0.1433, 0.6111, 0.8671], ["O", 0.2403, 0.4926, 0.5539], ["O", 0.8636, 0.3566, 0.511], ["O", 0.6253, 0.6279, 0.7361], ["O", 0.9397, 0.4502, 0.7902], ["O", 0.6045, 0.2688, 0.5304], ["Zr", 0.0515, 0.5458, 0.7475], ["O", 0.0216, 0.0662, 0.6051], ["O", 0.3549, 0.8656, 0.5079], ["Zr", 0.4597, 0.6071, 0.9066], ["O", 0.7051, 0.5231, 0.9529], ["O", 0.0885, 0.6046, 0.9666], ["O", 0.8237, 0.7194, 0.7488], ["Sc", 0.7595, 0.8557, 0.6251], ["Zr", 0.8194, 0.0314, 0.766], ["O", 0.3779, 0.4396, 0.8023], ["O", 0.0695, 0.8721, 0.675], ["O", 0.7697, 0.803, 0.8885], ["O", 0.6206, 0.8316, 0.8211], ["O", 0.0505, 0.714, 0.6131], ["Zr", 0.9506, 0.3515, 0.5703], ["O", 0.4637, 0.008, 0.7933], ["O", 0.1739, 0.4751, 0.7829], ["O", 0.4125, 0.5231, 0.7256], ["O", 0.6041, 0.2782, 0.9413], ["O", 0.9816, 0.1164, 0.7643], ["O", 0.4751, 0.6929, 0.6757], ["Sc", 0.2835, 0.4308, 0.692], ["O", 0.6157, 0.0806, 0.9717], ["Zr", 0.157, 0.6962, 0.6664], ["Sc", 0.747, 0.6468, 0.9088], ["O", 0.8526, 0.2281, 0.585], ["Zr", 0.949, 0.3692, 0.6753], ["Sc", 0.4037, 0.6962, 0.7314], ["O", 0.8796, 0.8755, 0.977], ["O", 0.6493, 0.7758, 0.5853], ["O", 0.2816, 0.2886, 0.6557], ["O", 0.0697, 0.8374, 0.914], ["O", 0.3034, 0.6037, 0.9441], ["O", 0.1165, 0.6744, 0.7853], ["Zr", 0.4206, 0.3728, 0.8596], ["Zr", 0.3048, 0.8456, 0.5726], ["O", 0.1046, 0.2408, 0.9438], ["O", 0.616, 0.6559, 0.488], ["O", 0.1478, 0.0993, 0.4869], ["O", 0.4785, 0.5348, 0.5343], ["Sc", 0.2552, 0.9225, 0.6902], ["O", 0.1803, 0.0653, 0.6752], ["O", 0.6147, 0.5766, 0.8849], ["O", 0.7392, 0.025, 0.5997], ["Sc", 0.9604, 0.5119, 0.9284], ["O", 0.7423, 0.1158, 0.5265], ["Zr", 0.1228, 0.6104, 0.5706], ["Zr", 0.0429, 0.8941, 0.6123], ["Zr", 0.5107, 0.017, 0.6445], ["O", 0.8349, 0.521, 0.8841], ["O", 0.35, 0.9447, 0.8535], ["O", 0.6142, 0.3424, 0.6054], ["Sc", 0.7772, 0.5985, 0.7066], ["O", 0.7027, 0.9134, 0.7434], ["Sc", 0.5646, 0.1313, 0.9106], ["Zr", 0.7067, 0.4695, 0.6117], ["O", 0.6103, 0.8938, 0.653], ["O", 0.4796, 0.437, 0.9142], ["O", 0.3868, 0.348, 0.5814], ["O", 0.3592, 0.546, 0.8638], ["O", 0.8843, 0.9379, 0.6599], ["Sc", 0.1021, 0.0927, 0.8127], ["O", 0.8949, 0.8687, 0.5837], ["O", 0.4627, 0.7565, 0.8716], ["O", 0.2278, 0.8363, 0.6294], ["Zr", 0.6097, 0.643, 0.5508], ["O", 0.8105, 0.0986, 0.709], ["Sc", 0.889, 0.4002, 0.8494], ["Zr", 0.4449, 0.837, 0.8193], ["O", 0.293, 0.9916, 0.9332], ["Zr", 0.4562, 0.2202, 0.5437], ["Zr", 0.1171, 0.2554, 0.8843], ["O", 0.2778, 0.7966, 0.9021], ["Sc", 0.2295, 0.3295, 0.5572], ["O", 0.8112, 0.0167, 0.9143], ["O", 0.7284, 0.2051, 0.6486], ["O", 0.6597, 0.1236, 0.8609], ["O", 0.4154, 0.9685, 0.6933], ["O", 0.8394, 0.3105, 0.7172], ["O", 0.3214, 0.2763, 0.5101], ["O", 0.1637, 0.951, 0.7434], ["O", 0.8682, 0.4285, 0.6206], ["Zr", 0.2482, 0.5871, 0.8184], ["O", 0.1577, 0.9374, 0.5643], ["O", 0.2485, 0.1468, 0.7907], ["Zr", 0.3615, 0.1106, 0.833], ["O", 0.509, 0.156, 0.6046], ["O", 0.4045, 0.8794, 0.9849], ["O", 0.5604, 0.5788, 0.6102], ["O", 0.7983, 0.7295, 0.6663], ["O", 0.0774, 0.2703, 0.8111], ["Zr", 0.8195, 0.9727, 0.5413], ["Sc", 0.0904, 0.8371, 0.7778], ["O", 0.9445, 0.9135, 0.749], ["Zr", 0.1671, 0.6906, 0.9169], ["O", 0.4582, 0.2444, 0.8033], ["O", 0.6306, 0.3249, 0.7594], ["O", 0.5513, 0.9629, 0.8999], ["O", 0.4002, 0.47, 0.6459], ["O", 0.5142, 0.7307, 0.9466], ["Zr", 0.6914, 0.1895, 0.5849], ["Sc", 0.5153, 0.7675, 0.6247], ["O", 0.2591, 0.3185, 0.8563], ["O", 0.4045, 0.7083, 0.5807], ["O", 0.9946, 0.1462, 0.8669], ["O", 0.8271, 0.2477, 0.8118], ["Sc", 0.1929, 0.94, 0.8851], ["O", 0.0749, 0.2679, 0.5419], ["O", 0.9217, 0.517, 0.7028], ["Zr", 0.4654, 0.3696, 0.7549], ["O", 0.3493, 0.7123, 0.7946], ["Zr", 0.9131, 0.8081, 0.7016], ["Zr", 0.654, 0.4094, 0.9071], ["O", 0.3166, 0.3222, 0.7365], ["O", 0.0106, 0.507, 0.5427], ["O", 0.063, 0.3414, 0.6219]]}, "definitions": "The barrier for holes is the channel's valence edge less the insulator's, and that for electrons is the insulator's conduction edge less the channel's. By our own rule, the glass's valence edge passes over one filled level for every 20 anions, which in oxides usually puts it 0.2 to 0.7 eV under the highest, and with nitrogen can put it further. Its conduction edge passes over up to as many empty levels that are spread over fewer than ten atoms.", "run_times": ["r²SCAN and HSE06 on the channel's crystal in our DFT code (8 atoms): 52 s on 16 vCPUs (AMD EPYC).", "melt, quench and vibrations of the glass with PET-MAD, 6 runs (98 atoms): 1,811 to 2,428 s each on 4 vCPUs (AMD EPYC).", "r²SCAN relaxation of the glass in our DFT code, 6 runs (98 atoms): 125 to 551 s each on 16 vCPUs (AMD EPYC, Intel Xeon).", "levels of the glass in our DFT code, once with HSE06 and twice with dielectric-dependent PBE0, 6 runs (98 atoms): 196 to 336 s each on 16 vCPUs (AMD EPYC, Intel Xeon).", "melt and quench of the insulator on the channel with PET-MAD, 10 runs (254 atoms): 724 to 1,426 s each on 16 vCPUs (AMD EPYC, Intel Xeon).", "r²SCAN relaxation of the stack in our DFT code, 10 runs (254 atoms): 342 to 1,064 s each on 16 vCPUs (AMD EPYC, Intel Xeon)."]}